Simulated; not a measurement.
{"material": "monolayer GaTe on W(100)", "family": "contacts to monolayer semiconductors", "design": {"channel": "GaTe", "contact": "W", "face": "(100)"}, "system": "monolayer GaTe on W(100)", "channel": "GaTe", "contact": "W", "contact_structure": "bcc", "contact_face": "(100)", "method": "One unstrained sheet on a slab of the contact, relaxed in r²SCAN+rVV10 by our DFT code, with 0.1 eV of Gaussian smearing, from a structure that the learned potential PET-MAD had chosen and relaxed. The free sheet's HSE06 band edges, with spin–orbit shifts from r²SCAN in VASP, are placed by the electrostatic potential at the sheet's innermost atoms. The values are the cells' weighted mean.", "check_against_measurements": {"summary": "Against published spectra of 18 monolayers on clean conductors (such as those of Bruix et al.), hole barriers were 0.20 eV off (root mean square, and 0.64 at worst), and the change from one channel to another 0.13 eV off, while three monolayer transistors' electron barriers (Xing et al. and Liu et al.) were 0.16 to 0.63 eV under the calculated ones. The change from one contact to another is much less sure: in those spectra it was 0.23 eV off, no better than predicting no change (0.20), and in devices, mostly of thicker flakes that were calculated as one sheet, it was 0.34 eV off against 0.42, a gain that rests on one laboratory's series, with only 5 of 14 large calculated changes measured at half their size or more. One more measured contact gave no result, as its relaxation didn't settle. A later comparison, with one spectrum each of MoSSe, WSSe, PtTe₂, phosphorene, arsenene and PbI₂ (such as that of Sakano et al.), was worse: their hole barriers were 0.38 eV off (0.73 for phosphorene), and a change of channel 0.41 eV, against 0.73 for predicting none. Beyond those, only the dichalcogenides of Mo and W, PtSe₂, InSe and GaSe were compared. The other properties, the metallic compounds and most of the other contacts weren't.", "properties": {"electron barrier": {"bar": "missed, with an error of 0.23 eV in a change of contact in spectra, against 0.20 for predicting no change, though it met the bar in devices and, over all the spectra, for a change of channel", "least_change_taken_as_resolved": "0.45 eV"}, "hole barrier": {"bar": "missed, with an error of 0.23 eV in a change of contact in spectra, against 0.20 for predicting no change, though it met the bar in devices and, over all the spectra, for a change of channel", "least_change_taken_as_resolved": "0.45 eV"}}, "failed": {"a barrier's change between two contacts, against spectra": "an error in a change of 0.23 eV, against a bar of 0.40 and 0.20 for predicting no change, though it beat that against devices"}}, "limits": "This is an ideal, clean and static contact to an undoped sheet, unlike a metal that is evaporated straight onto one. The free sheet's edges are moved rigidly, which leaves out the contact's screening of the gap and the mixing of their states. Barriers read from transistors can be far lower. Only pure Fe, Co and Ni have spin, and no charge density wave is looked for, though a contact's free top layer can relax into one. The sheet can shift one thin slab's work function by up to about 0.3 eV.", "caution": "Some of these results are doubtful; see the notes after them.", "definitions": "The electron barrier is the sheet's conduction edge less the Fermi level, and the hole barrier the Fermi level less its valence edge. The spacing is between the two facing planes of atoms. The work of separation parts the two without letting either relax.", "free_sheet": {"structure": "GaSe type", "lattice_A": [4.064, 4.064], "ionisation_energy_eV": 5.626, "electron_affinity_eV": 3.504}, "values": {"electron_barrier_eV": 1.263, "hole_barrier_eV": 0.86, "work_function_of_slab_underside_eV": 4.217, "vacuum_level_change_on_adding_sheet_eV": 0.536, "rigid_work_of_separation_J_per_m2": 4.131, "spacing_between_outer_planes_A": 2.051}, "cells": [{"contact_thickness": "6 planes", "contact_strains": [0.0081, -0.024], "area_A2": 157.33, "weight": 0.5, "values": {"electron_barrier_eV": 1.145, "hole_barrier_eV": 0.978, "work_function_of_slab_underside_eV": 4.246, "vacuum_level_change_on_adding_sheet_eV": 0.415, "rigid_work_of_separation_J_per_m2": 3.862, "spacing_between_outer_planes_A": 2.046}, "largest_force_eV_per_A": 0.037, "structure_from_learned_potential": {"cell_A": [[-0.0, 7.039, 0.0], [-22.351, -3.519, 0.0], [0.0, 0.0, 29.692]], "symbols": ["Ga", "Ga", "Te", "Te", "Ga", "Ga", "Te", "Te", "Ga", "Ga", "Te", "Te", "Ga", "Ga", "Te", "Te", "Ga", "Ga", "Te", "Te", "Ga", "Ga", "Te", "Te", "Ga", "Ga", "Te", "Te", "Ga", "Ga", "Te", "Te", "Ga", "Ga", "Te", "Te", "Ga", "Ga", "Te", "Te", "Ga", "Ga", "Te", "Te", "W", "W", "W", "W", "W", "W", "W", "W", "W", "W", "W", "W", "W", "W", "W", "W", "W", "W", "W", "W", "W", "W", "W", "W", "W", "W", "W", "W", "W", "W", "W", "W", "W", "W", "W", "W", "W", "W", "W", "W", "W", "W", "W", "W", "W", "W", "W", "W", "W", "W", "W", "W", "W", "W", "W", "W", "W", "W", "W", "W", "W", "W", "W", "W", "W", "W", "W", "W", "W", "W", "W", "W", "W", "W", "W", "W", "W", "W", "W", "W", "W", "W", "W", "W", "W", "W", "W", "W", "W", "W", "W", "W", "W", "W", "W", "W"], "positions_A": [[-27.971, 4.959, 21.269], [-28.748, 5.748, 19.076], [-27.84, 7.256, 22.672], [-28.663, 5.874, 16.403], [-23.78, 4.772, 20.752], [-23.181, 4.924, 18.413], [-23.823, 7.088, 22.156], [-25.271, 5.958, 17.143], [-25.939, 8.254, 21.028], [-26.897, 7.743, 18.816], [-25.805, 10.696, 22.098], [-26.994, 9.641, 16.678], [-20.049, 4.578, 20.042], [-20.93, 4.359, 17.431], [-19.796, 6.902, 21.623], [-19.682, 7.061, 17.017], [-21.898, 8.326, 20.773], [-22.06, 7.229, 18.626], [-21.714, 10.638, 21.996], [-23.084, 8.663, 16.522], [-15.72, 4.795, 20.766], [-15.447, 4.832, 18.393], [-15.755, 7.144, 21.982], [-15.541, 7.128, 17.128], [-17.767, 8.252, 20.644], [-17.664, 8.421, 18.202], [-17.922, 10.682, 21.637], [-17.444, 10.817, 16.748], [-11.512, 4.788, 21.055], [-11.446, 4.776, 18.511], [-11.619, 7.134, 22.369], [-11.883, 6.69, 16.458], [-13.549, 8.317, 20.946], [-13.199, 8.076, 18.493], [-13.736, 10.712, 22.122], [-13.644, 10.466, 17.104], [-7.518, 4.983, 21.439], [-7.208, 4.591, 19.073], [-7.575, 7.298, 22.692], [-8.288, 6.29, 17.229], [-9.542, 8.282, 21.166], [-8.772, 8.437, 18.853], [-9.595, 10.647, 22.454], [-9.994, 9.945, 17.061], [-2.75, 5.746, 14.7], [-1.444, 2.958, 14.779], [0.173, 0.102, 14.812], [-5.57, 4.407, 14.703], [-4.18, 1.516, 14.826], [-8.392, 3.063, 14.757], [-6.836, 0.082, 14.901], [-12.6, 4.592, 14.726], [-11.161, 1.791, 14.756], [-9.705, -1.109, 14.771], [-15.386, 3.289, 14.767], [-13.996, 0.434, 14.738], [-18.225, 1.958, 14.764], [-16.904, -0.951, 14.769], [-21.017, 0.679, 14.734], [-19.527, -2.128, 15.086], [-0.686, 4.973, 13.223], [-21.642, -1.382, 13.287], [-20.257, 2.763, 13.316], [-3.485, 3.628, 13.276], [-2.055, 0.772, 13.303], [-6.283, 2.261, 13.239], [-4.869, -0.536, 13.229], [-10.488, 3.871, 13.264], [-9.07, 0.978, 13.322], [-7.667, 5.131, 13.27], [-13.266, 2.499, 13.267], [-11.867, -0.329, 13.246], [-16.106, 1.21, 13.313], [-14.675, -1.648, 13.307], [-18.862, -0.122, 13.27], [-17.481, 4.052, 13.265], [-20.954, 0.66, 11.62], [-19.557, -2.2, 11.62], [-18.16, 1.98, 11.62], [-1.397, 2.86, 11.62], [-22.351, 3.519, 11.62], [-4.191, 1.54, 11.62], [-2.794, 5.719, 11.62], [-8.382, 3.08, 11.62], [-6.985, 0.22, 11.62], [-5.588, 4.399, 11.62], [-11.176, 1.76, 11.62], [-9.779, -1.1, 11.62], [-13.97, 0.44, 11.62], [-12.572, 4.619, 11.62], [-16.763, -0.88, 11.62], [-15.366, 3.299, 11.62], [-18.859, -0.11, 10.087], [-17.462, 4.069, 10.087], [-16.065, 1.21, 10.087], [-21.653, -1.43, 10.087], [-20.256, 2.75, 10.087], [-2.095, 0.77, 10.087], [-0.698, 4.949, 10.087], [-6.286, 2.31, 10.087], [-4.889, -0.55, 10.087], [-3.492, 3.629, 10.087], [-9.08, 0.99, 10.087], [-7.683, 5.169, 10.087], [-11.874, -0.33, 10.087], [-10.477, 3.849, 10.087], [-14.668, -1.65, 10.087], [-13.271, 2.53, 10.087], [-16.763, -0.88, 8.408], [-15.366, 3.299, 8.408], [-13.97, 0.44, 8.408], [-19.557, -2.2, 8.408], [-18.16, 1.98, 8.408], [0.0, 0.0, 8.408], [-20.954, 0.66, 8.408], [-4.191, 1.54, 8.408], [-2.794, 5.719, 8.408], [-1.397, 2.86, 8.408], [-6.985, 0.22, 8.408], [-5.588, 4.399, 8.408], [-9.779, -1.1, 8.408], [-8.382, 3.08, 8.408], [-12.572, 4.619, 8.408], [-11.176, 1.76, 8.408], [-14.668, -1.65, 7.0], [-13.271, 2.53, 7.0], [-11.874, -0.33, 7.0], [-17.462, 4.069, 7.0], [-16.065, 1.21, 7.0], [-20.256, 2.75, 7.0], [-18.859, -0.11, 7.0], [-2.095, 0.77, 7.0], [-0.698, 4.949, 7.0], [-21.653, -1.43, 7.0], [-4.889, -0.55, 7.0], [-3.492, 3.629, 7.0], [-7.683, 5.169, 7.0], [-6.286, 2.31, 7.0], [-10.477, 3.849, 7.0], [-9.08, 0.99, 7.0]]}, "structure_after_dft": {"cell_A": [[-0.0, 7.039, 0.0], [-22.351, -3.519, 0.0], [0.0, 0.0, 29.692]], "symbols": ["Ga", "Ga", "Te", "Te", "Ga", "Ga", "Te", "Te", "Ga", "Ga", "Te", "Te", "Ga", "Ga", "Te", "Te", "Ga", "Ga", "Te", "Te", "Ga", "Ga", "Te", "Te", "Ga", "Ga", "Te", "Te", "Ga", "Ga", "Te", "Te", "Ga", "Ga", "Te", "Te", "Ga", "Ga", "Te", "Te", "Ga", "Ga", "Te", "Te", "W", "W", "W", "W", "W", "W", "W", "W", "W", "W", "W", "W", "W", "W", "W", "W", "W", "W", "W", "W", "W", "W", "W", "W", "W", "W", "W", "W", "W", "W", "W", "W", "W", "W", "W", "W", "W", "W", "W", "W", "W", "W", "W", "W", "W", "W", "W", "W", "W", "W", "W", "W", "W", "W", "W", "W", "W", "W", "W", "W", "W", "W", "W", "W", "W", "W", "W", "W", "W", "W", "W", "W", "W", "W", "W", "W", "W", "W", "W", "W", "W", "W", "W", "W", "W", "W", "W", "W", "W", "W", "W", "W", "W", "W", "W", "W"], "positions_A": [[-27.988, 4.79, 21.131], [-28.878, 5.775, 19.086], [-27.812, 7.071, 22.607], [-28.74, 5.878, 16.433], [-23.692, 4.495, 19.812], [-22.816, 4.681, 17.252], [-23.862, 6.627, 21.627], [-25.422, 5.723, 17.212], [-26.007, 8.008, 20.866], [-26.903, 7.523, 18.661], [-25.701, 10.536, 21.487], [-27.089, 9.577, 16.728], [-19.866, 3.977, 19.398], [-20.28, 2.889, 16.398], [-19.716, 6.531, 21.077], [-19.906, 6.387, 17.108], [-21.858, 7.916, 20.492], [-22.186, 6.836, 18.359], [-21.788, 10.34, 21.326], [-23.29, 8.588, 16.571], [-15.849, 4.515, 20.876], [-15.421, 4.818, 18.548], [-15.98, 7.029, 21.704], [-15.44, 7.109, 17.218], [-17.858, 8.111, 19.966], [-18.018, 8.275, 17.435], [-18.033, 10.301, 21.484], [-17.296, 11.162, 16.54], [-11.672, 4.622, 21.035], [-11.462, 4.718, 18.506], [-11.722, 6.971, 22.308], [-11.849, 6.701, 16.502], [-13.693, 8.119, 20.951], [-13.218, 8.169, 18.501], [-13.796, 10.479, 22.177], [-13.696, 10.495, 17.113], [-7.545, 4.88, 21.5], [-7.266, 4.629, 19.101], [-7.536, 7.204, 22.725], [-8.328, 6.304, 17.272], [-9.568, 8.162, 21.246], [-8.856, 8.401, 18.93], [-9.69, 10.566, 22.437], [-10.015, 9.898, 17.078], [-2.837, 5.742, 14.739], [-1.421, 2.814, 14.955], [-0.027, 0.045, 14.887], [-5.608, 4.363, 14.736], [-4.253, 1.5, 14.861], [-8.448, 3.05, 14.799], [-6.876, 0.077, 14.966], [-12.528, 4.566, 14.82], [-11.196, 1.796, 14.821], [-9.747, -1.118, 14.823], [-15.329, 3.296, 14.792], [-13.929, 0.466, 14.818], [-18.153, 2.041, 14.894], [-16.765, -0.803, 14.826], [-20.986, 0.683, 14.882], [-19.516, -2.122, 14.856], [-0.703, 4.929, 13.349], [-21.654, -1.412, 13.367], [-20.258, 2.759, 13.357], [-3.5, 3.612, 13.337], [-2.091, 0.766, 13.335], [-6.303, 2.259, 13.317], [-4.898, -0.556, 13.287], [-10.487, 3.875, 13.316], [-9.087, 0.972, 13.352], [-7.679, 5.136, 13.322], [-13.252, 2.512, 13.311], [-11.866, -0.339, 13.322], [-16.067, 1.248, 13.33], [-14.657, -1.639, 13.35], [-18.847, -0.081, 13.346], [-17.452, 4.101, 13.327], [-20.954, 0.66, 11.71], [-19.557, -2.2, 11.71], [-18.16, 1.98, 11.71], [-1.397, 2.86, 11.71], [-22.351, 3.519, 11.71], [-4.191, 1.54, 11.71], [-2.794, 5.719, 11.71], [-8.382, 3.08, 11.71], [-6.985, 0.22, 11.71], [-5.588, 4.399, 11.71], [-11.176, 1.76, 11.71], [-9.779, -1.1, 11.71], [-13.97, 0.44, 11.71], [-12.572, 4.619, 11.71], [-16.763, -0.88, 11.71], [-15.366, 3.299, 11.71], [-18.859, -0.11, 10.171], [-17.462, 4.069, 10.171], [-16.065, 1.21, 10.171], [-21.653, -1.43, 10.171], [-20.256, 2.75, 10.171], [-2.095, 0.77, 10.171], [-0.698, 4.949, 10.171], [-6.286, 2.31, 10.171], [-4.889, -0.55, 10.171], [-3.492, 3.629, 10.171], [-9.08, 0.99, 10.171], [-7.683, 5.169, 10.171], [-11.874, -0.33, 10.171], [-10.477, 3.849, 10.171], [-14.668, -1.65, 10.171], [-13.271, 2.53, 10.171], [-16.763, -0.88, 8.529], [-15.366, 3.299, 8.529], [-13.97, 0.44, 8.529], [-19.557, -2.2, 8.529], [-18.16, 1.98, 8.529], [0.0, 0.0, 8.529], [-20.954, 0.66, 8.529], [-4.191, 1.54, 8.529], [-2.794, 5.719, 8.529], [-1.397, 2.86, 8.529], [-6.985, 0.22, 8.529], [-5.588, 4.399, 8.529], [-9.779, -1.1, 8.529], [-8.382, 3.08, 8.529], [-12.572, 4.619, 8.529], [-11.176, 1.76, 8.529], [-14.668, -1.65, 7.117], [-13.271, 2.53, 7.117], [-11.874, -0.33, 7.117], [-17.462, 4.069, 7.117], [-16.065, 1.21, 7.117], [-20.256, 2.75, 7.117], [-18.859, -0.11, 7.117], [-2.095, 0.77, 7.117], [-0.698, 4.949, 7.117], [-21.653, -1.43, 7.117], [-4.889, -0.55, 7.117], [-3.492, 3.629, 7.117], [-7.683, 5.169, 7.117], [-6.286, 2.31, 7.117], [-10.477, 3.849, 7.117], [-9.08, 0.99, 7.117]]}}, {"contact_thickness": "7 planes", "contact_strains": [0.0081, -0.024], "area_A2": 157.33, "weight": 0.5, "values": {"electron_barrier_eV": 1.381, "hole_barrier_eV": 0.741, "work_function_of_slab_underside_eV": 4.188, "vacuum_level_change_on_adding_sheet_eV": 0.657, "rigid_work_of_separation_J_per_m2": 4.4, "spacing_between_outer_planes_A": 2.056}, "largest_force_eV_per_A": 0.084, "structure_from_learned_potential": {"cell_A": [[-0.0, 7.039, 0.0], [-22.351, -3.519, 0.0], [0.0, 0.0, 31.566]], "symbols": ["Ga", "Ga", "Te", "Te", "Ga", "Ga", "Te", "Te", "Ga", "Ga", "Te", "Te", "Ga", "Ga", "Te", "Te", "Ga", "Ga", "Te", "Te", "Ga", "Ga", "Te", "Te", "Ga", "Ga", "Te", "Te", "Ga", "Ga", "Te", "Te", "Ga", "Ga", "Te", "Te", "Ga", "Ga", "Te", "Te", "Ga", "Ga", "Te", "Te", "W", "W", "W", "W", "W", "W", "W", "W", "W", "W", "W", "W", "W", "W", "W", "W", "W", "W", "W", "W", "W", "W", "W", "W", "W", "W", "W", "W", "W", "W", "W", "W", "W", "W", "W", "W", "W", "W", "W", "W", "W", "W", "W", "W", "W", "W", "W", "W", "W", "W", "W", "W", "W", "W", "W", "W", "W", "W", "W", "W", "W", "W", "W", "W", "W", "W", "W", "W", "W", "W", "W", "W", "W", "W", "W", "W", "W", "W", "W", "W", "W", "W", "W", "W", "W", "W", "W", "W", "W", "W", "W", "W", "W", "W", "W", "W", "W", "W", "W", "W", "W", "W", "W", "W", "W", "W", "W", "W", "W", "W", "W", "W"], "positions_A": [[-41.521, 3.031, 23.06], [-40.94, 3.604, 20.757], [-41.801, 5.362, 24.372], [-42.523, 6.064, 18.072], [-37.678, 2.95, 23.211], [-38.372, 3.933, 21.003], [-37.567, 5.344, 24.442], [-38.547, 4.85, 17.997], [-39.644, 6.548, 23.255], [-39.768, 6.237, 20.786], [-39.692, 8.882, 24.566], [-40.387, 8.788, 18.831], [-33.902, 2.977, 22.663], [-34.743, 2.866, 20.354], [-33.574, 5.314, 23.915], [-34.943, 5.101, 18.845], [-35.747, 6.547, 22.844], [-37.109, 6.311, 20.694], [-35.568, 8.798, 24.315], [-36.693, 8.676, 18.61], [-29.713, 2.834, 21.078], [-30.087, 2.099, 18.527], [-29.551, 5.196, 22.552], [-30.362, 5.227, 18.69], [-31.868, 6.396, 22.201], [-32.666, 6.16, 19.885], [-31.5, 8.89, 23.008], [-32.957, 8.62, 18.794], [-25.443, 3.243, 22.275], [-25.05, 3.818, 20.006], [-25.707, 5.762, 23.054], [-25.242, 6.089, 18.692], [-27.667, 6.698, 21.264], [-28.125, 6.88, 18.788], [-27.721, 8.964, 22.741], [-27.084, 10.082, 18.172], [-21.184, 3.052, 22.699], [-20.137, 2.062, 20.688], [-21.491, 5.457, 23.788], [-21.698, 5.803, 18.193], [-23.359, 6.782, 22.326], [-22.161, 7.573, 20.314], [-23.504, 9.113, 23.68], [-23.554, 9.331, 18.537], [-2.817, 5.705, 16.318], [-1.367, 2.842, 16.362], [0.108, 0.005, 16.424], [-5.663, 4.524, 16.424], [-4.256, 1.642, 16.404], [-8.337, 3.021, 16.335], [-6.998, 0.164, 16.517], [-12.568, 4.7, 16.445], [-11.254, 1.74, 16.34], [-9.678, -1.14, 16.327], [-15.294, 3.469, 16.375], [-14.06, 0.358, 16.474], [-18.166, 2.008, 16.281], [-16.748, -0.896, 16.44], [-20.945, 0.624, 16.274], [-19.58, -2.231, 16.502], [-0.678, 4.942, 14.844], [-21.637, -1.453, 14.803], [-20.246, 2.782, 14.792], [-3.514, 3.659, 14.849], [-2.097, 0.784, 14.913], [-6.3, 2.329, 14.863], [-4.894, -0.502, 14.827], [-10.462, 3.837, 14.883], [-9.089, 0.998, 14.858], [-7.67, 5.176, 14.828], [-13.266, 2.554, 14.918], [-11.868, -0.321, 14.889], [-16.018, 1.223, 14.865], [-14.646, -1.602, 14.827], [-18.813, -0.111, 14.898], [-17.425, 4.07, 14.886], [-20.954, 0.66, 13.238], [-19.557, -2.2, 13.238], [-18.16, 1.98, 13.238], [-1.397, 2.86, 13.238], [-22.351, 3.519, 13.238], [-4.191, 1.54, 13.238], [-2.794, 5.719, 13.238], [-8.382, 3.08, 13.238], [-6.985, 0.22, 13.238], [-5.588, 4.399, 13.238], [-11.176, 1.76, 13.238], [-9.779, -1.1, 13.238], [-13.97, 0.44, 13.238], [-12.572, 4.619, 13.238], [-16.763, -0.88, 13.238], [-15.366, 3.299, 13.238], [-18.859, -0.11, 11.646], [-17.462, 4.069, 11.646], [-16.065, 1.21, 11.646], [-21.653, -1.43, 11.646], [-20.256, 2.75, 11.646], [-2.095, 0.77, 11.646], [-0.698, 4.949, 11.646], [-6.286, 2.31, 11.646], [-4.889, -0.55, 11.646], [-3.492, 3.629, 11.646], [-9.08, 0.99, 11.646], [-7.683, 5.169, 11.646], [-11.874, -0.33, 11.646], [-10.477, 3.849, 11.646], [-14.668, -1.65, 11.646], [-13.271, 2.53, 11.646], [-16.763, -0.88, 10.077], [-15.366, 3.299, 10.077], [-13.97, 0.44, 10.077], [-19.557, -2.2, 10.077], [-18.16, 1.98, 10.077], [0.0, 0.0, 10.077], [-20.954, 0.66, 10.077], [-4.191, 1.54, 10.077], [-2.794, 5.719, 10.077], [-1.397, 2.86, 10.077], [-6.985, 0.22, 10.077], [-5.588, 4.399, 10.077], [-9.779, -1.1, 10.077], [-8.382, 3.08, 10.077], [-12.572, 4.619, 10.077], [-11.176, 1.76, 10.077], [-14.668, -1.65, 8.421], [-13.271, 2.53, 8.421], [-11.874, -0.33, 8.421], [-17.462, 4.069, 8.421], [-16.065, 1.21, 8.421], [-20.256, 2.75, 8.421], [-18.859, -0.11, 8.421], [-2.095, 0.77, 8.421], [-0.698, 4.949, 8.421], [-21.653, -1.43, 8.421], [-4.889, -0.55, 8.421], [-3.492, 3.629, 8.421], [-7.683, 5.169, 8.421], [-6.286, 2.31, 8.421], [-10.477, 3.849, 8.421], [-9.08, 0.99, 8.421], [-12.572, 4.619, 7.0], [-11.176, 1.76, 7.0], [-9.779, -1.1, 7.0], [-15.366, 3.299, 7.0], [-13.97, 0.44, 7.0], [-18.16, 1.98, 7.0], [-16.763, -0.88, 7.0], [-22.351, 3.519, 7.0], [-20.954, 0.66, 7.0], [-19.557, -2.2, 7.0], [-2.794, 5.719, 7.0], [-1.397, 2.86, 7.0], [-5.588, 4.399, 7.0], [-4.191, 1.54, 7.0], [-8.382, 3.08, 7.0], [-6.985, 0.22, 7.0]]}, "structure_after_dft": {"cell_A": [[-0.0, 7.039, 0.0], [-22.351, -3.519, 0.0], [0.0, 0.0, 31.566]], "symbols": ["Ga", "Ga", "Te", "Te", "Ga", "Ga", "Te", "Te", "Ga", "Ga", "Te", "Te", "Ga", "Ga", "Te", "Te", "Ga", "Ga", "Te", "Te", "Ga", "Ga", "Te", "Te", "Ga", "Ga", "Te", "Te", "Ga", "Ga", "Te", "Te", "Ga", "Ga", "Te", "Te", "Ga", "Ga", "Te", "Te", "Ga", "Ga", "Te", "Te", "W", "W", "W", "W", "W", "W", "W", "W", "W", "W", "W", "W", "W", "W", "W", "W", "W", "W", "W", "W", "W", "W", "W", "W", "W", "W", "W", "W", "W", "W", "W", "W", "W", "W", "W", "W", "W", "W", "W", "W", "W", "W", "W", "W", "W", "W", "W", "W", "W", "W", "W", "W", "W", "W", "W", "W", "W", "W", "W", "W", "W", "W", "W", "W", "W", "W", "W", "W", "W", "W", "W", "W", "W", "W", "W", "W", "W", "W", "W", "W", "W", "W", "W", "W", "W", "W", "W", "W", "W", "W", "W", "W", "W", "W", "W", "W", "W", "W", "W", "W", "W", "W", "W", "W", "W", "W", "W", "W", "W", "W", "W", "W"], "positions_A": [[-41.716, 3.02, 23.112], [-40.806, 3.647, 20.91], [-42.134, 5.339, 24.476], [-42.438, 6.032, 18.1], [-37.95, 2.74, 23.374], [-38.335, 3.935, 21.25], [-37.826, 5.328, 24.31], [-38.626, 4.969, 18.147], [-40.034, 6.628, 23.468], [-40.001, 6.504, 20.972], [-39.984, 8.882, 24.84], [-40.494, 8.895, 18.868], [-34.286, 2.866, 22.247], [-35.963, 3.344, 20.504], [-33.745, 5.352, 23.041], [-35.18, 5.298, 18.748], [-36.028, 6.662, 22.742], [-37.44, 6.373, 20.731], [-35.649, 8.798, 24.288], [-36.965, 8.776, 18.216], [-29.949, 2.631, 20.722], [-30.061, 1.59, 18.12], [-29.938, 5.144, 22.196], [-30.269, 4.844, 18.605], [-32.096, 6.418, 21.137], [-32.453, 6.657, 18.606], [-31.92, 8.758, 22.451], [-33.463, 9.155, 18.676], [-25.754, 3.09, 22.173], [-25.144, 3.771, 19.972], [-25.936, 5.639, 22.968], [-25.215, 6.072, 18.723], [-27.872, 6.543, 21.145], [-28.118, 6.53, 18.584], [-28.022, 8.85, 22.556], [-27.156, 9.985, 18.136], [-21.41, 3.022, 22.655], [-20.163, 2.053, 20.749], [-21.71, 5.411, 23.749], [-21.708, 5.805, 18.187], [-23.581, 6.676, 22.211], [-22.132, 7.501, 20.372], [-23.759, 9.011, 23.553], [-23.51, 9.343, 18.634], [-2.775, 5.71, 16.36], [-1.39, 2.809, 16.379], [0.126, -0.039, 16.481], [-5.598, 4.421, 16.379], [-4.234, 1.586, 16.435], [-8.417, 3.031, 16.445], [-6.98, 0.16, 16.38], [-12.569, 4.764, 16.418], [-11.263, 1.802, 16.41], [-9.703, -1.21, 16.389], [-15.343, 3.314, 16.315], [-14.073, 0.507, 16.503], [-18.165, 1.983, 16.281], [-16.702, -0.858, 16.484], [-20.952, 0.633, 16.291], [-19.605, -2.2, 16.484], [-0.679, 4.921, 14.862], [-21.651, -1.462, 14.856], [-20.258, 2.772, 14.836], [-3.497, 3.652, 14.881], [-2.095, 0.766, 14.902], [-6.294, 2.298, 14.887], [-4.873, -0.536, 14.854], [-10.484, 3.838, 14.882], [-9.122, 0.972, 14.889], [-7.67, 5.144, 14.845], [-13.271, 2.56, 14.874], [-11.888, -0.31, 14.89], [-16.056, 1.2, 14.856], [-14.666, -1.622, 14.874], [-18.861, -0.114, 14.868], [-17.449, 4.076, 14.881], [-20.954, 0.66, 13.275], [-19.557, -2.2, 13.275], [-18.16, 1.98, 13.275], [-1.397, 2.86, 13.275], [-22.351, 3.519, 13.275], [-4.191, 1.54, 13.275], [-2.794, 5.719, 13.275], [-8.382, 3.08, 13.275], [-6.985, 0.22, 13.275], [-5.588, 4.399, 13.275], [-11.176, 1.76, 13.275], [-9.779, -1.1, 13.275], [-13.97, 0.44, 13.275], [-12.572, 4.619, 13.275], [-16.763, -0.88, 13.275], [-15.366, 3.299, 13.275], [-18.859, -0.11, 11.7], [-17.462, 4.069, 11.7], [-16.065, 1.21, 11.7], [-21.653, -1.43, 11.7], [-20.256, 2.75, 11.7], [-2.095, 0.77, 11.7], [-0.698, 4.949, 11.7], [-6.286, 2.31, 11.7], [-4.889, -0.55, 11.7], [-3.492, 3.629, 11.7], [-9.08, 0.99, 11.7], [-7.683, 5.169, 11.7], [-11.874, -0.33, 11.7], [-10.477, 3.849, 11.7], [-14.668, -1.65, 11.7], [-13.271, 2.53, 11.7], [-16.763, -0.88, 10.124], [-15.366, 3.299, 10.124], [-13.97, 0.44, 10.124], [-19.557, -2.2, 10.124], [-18.16, 1.98, 10.124], [0.0, 0.0, 10.124], [-20.954, 0.66, 10.124], [-4.191, 1.54, 10.124], [-2.794, 5.719, 10.124], [-1.397, 2.86, 10.124], [-6.985, 0.22, 10.124], [-5.588, 4.399, 10.124], [-9.779, -1.1, 10.124], [-8.382, 3.08, 10.124], [-12.572, 4.619, 10.124], [-11.176, 1.76, 10.124], [-14.668, -1.65, 8.497], [-13.271, 2.53, 8.497], [-11.874, -0.33, 8.497], [-17.462, 4.069, 8.497], [-16.065, 1.21, 8.497], [-20.256, 2.75, 8.497], [-18.859, -0.11, 8.497], [-2.095, 0.77, 8.497], [-0.698, 4.949, 8.497], [-21.653, -1.43, 8.497], [-4.889, -0.55, 8.497], [-3.492, 3.629, 8.497], [-7.683, 5.169, 8.497], [-6.286, 2.31, 8.497], [-10.477, 3.849, 8.497], [-9.08, 0.99, 8.497], [-12.572, 4.619, 7.079], [-11.176, 1.76, 7.079], [-9.779, -1.1, 7.079], [-15.366, 3.299, 7.079], [-13.97, 0.44, 7.079], [-18.16, 1.98, 7.079], [-16.763, -0.88, 7.079], [-22.351, 3.519, 7.079], [-20.954, 0.66, 7.079], [-19.557, -2.2, 7.079], [-2.794, 5.719, 7.079], [-1.397, 2.86, 7.079], [-5.588, 4.399, 7.079], [-4.191, 1.54, 7.079], [-8.382, 3.08, 7.079], [-6.985, 0.22, 7.079]]}}], "notes_on_the_results": {"notes": ["in the first cell, the atoms of the sheet's lowest plane lie from 1.59 to 2.43 Å over the contact's top plane, and the barriers are means over places that differ by up to 0.90 eV", "in the second cell, the atoms of the sheet's lowest plane lie from 1.70 to 2.47 Å over the contact's top plane, and the barriers are means over places that differ by up to 0.58 eV", "a bond in the sheet has changed by over 10%, so the barriers only say where the free sheet's edges would lie"]}, "run_times": ["starting structure from the learned potential PET-MAD, 2 runs (140 to 156 atoms): 249 to 277 s each on 16 vCPUs (AMD EPYC).", "r²SCAN+rVV10 relaxation in our DFT code, 3 runs (140 to 156 atoms): 1,781 to 5,525 s each on 60 vCPUs (AMD EPYC).", "r²SCAN+rVV10 single point in our DFT code, 2 runs (140 to 156 atoms): 291 to 344 s each on 60 vCPUs (AMD EPYC, Intel Xeon).", "r²SCAN+rVV10 single points on the whole and its two parts in our DFT code, 2 runs (140 to 156 atoms): 470 to 512 s each on 60 vCPUs (AMD EPYC)."]}